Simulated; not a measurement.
{"formula": "IOF3", "space_group": "P2_12_12_1", "property": "second-order optical susceptibility", "method": {"name": "r²SCAN perturbation theory to third order, for the electrons at low frequency with the ions held, on the structure from r²SCAN+rVV10", "program": "The DFT code, with our own scripts for the figures over directions", "known_error": "In our tests on 17 crystals with gaps over 1.5 eV in r²SCAN, a main entry was typically 15% from the one measured with infrared light and at worst 3 times it, in NaNO₂, and small entries were far rougher."}, "notes": ["The response has local fields but no excitons, and keeps r²SCAN's own gap, which is about 4.0 eV on its k-mesh, though a mesh can miss the band edges.", "d is half of χ⁽²⁾, in Voigt's notation with x, y and z along a, b and c. Symmetry, and Kleinman's at low frequency, gives the entries that aren't listed, and all change sign in the inverted crystal.", "A powder's d is Kurtz and Perry's root mean square over orientations, which ignores phase matching. The largest d is a size, without its sign.", "Miller's ratio is the powder's d over the cube of the mean linear susceptibility.", "The values leave out spin–orbit coupling.", "The remaining notes are on the crystal's structure and ground state.", "The gap of a halide in r²SCAN+rVV10 is typically 25 to 35% too narrow, by our tests.", "With spin–orbit coupling a gap in r²SCAN+rVV10 is usually too narrow, so it needn't be nearer the real one than the gap without."], "caution": "The crystal's structure or ground state is in some doubt; see the notes after the results.", "structure": {"cell": {"a": 4.954, "b": 5.37, "c": 11.132}, "sites": [["I", "4a", 0.1563, 0.0667, 0.0903], ["O", "4a", 0.1854, 0.6578, 0.5315], ["F", "4a", 0.0335, 0.2813, 0.2197], ["F", "4a", 0.038, 0.0081, 0.6839], ["F", "4a", 0.1787, 0.1222, 0.4611]], "relaxed_in": "r²SCAN+rVV10", "starting_structure": "a calculated one from the Materials Project"}, "values": {"powder_d_pm_per_V": 0.29, "largest_d_with_pump_and_harmonic_polarised_alike_pm_per_V": 0.39, "light_polarised_for_that_d": "at θ = 55° from z and φ = 45° from x", "d_pm_per_V": {"d14": 0.34}, "refractive_indices_for_light_polarised": {"along a": 1.754, "along b": 1.663, "along c": 1.745}, "miller_ratio_pm_per_V": 0.038}, "ground_state": {"method": "r²SCAN+rVV10", "program": "dft", "energy_above_hull_meV_per_atom": 6, "magnetic_order": "none"}, "notes_on_the_results": {"notes": ["The remaining notes are on the crystal's structure and ground state.", "Learned potentials relaxed some other structures of this formula and put them higher, and DFT didn't calculate them, so one may still be lower."]}, "run_times": {"this_property": ["r²SCAN DFPT Raman tensors and χ⁽²⁾ with their ground state (20 atoms, 24 k-points, 40-point k-mesh for the density and further k-points of its own for the field's response): 66 s on 16 vCPUs (AMD EPYC)."]}}